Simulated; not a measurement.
{"formula": "CeAlSi2", "space_group": "P-3m1", "property": "altermagnetism and spin splitting", "method": {"name": "r²SCAN", "program": "dft", "known_error": "Its classing of a given order agreed with a second analysis for all 137 antiferromagnets in our tests, so it is as sure as the calculated order and structure."}, "notes": ["In the calculated order, spins are opposed in all of the Ce–Ce pairs at 4.06 Å and in none at 4.15 Å. The real crystal's pattern can be another.", "The remaining notes are on the crystal's structure and ground state.", "r²SCAN leaves the 4f electron of trivalent Ce at the Fermi level, which can make an insulator a metal. A partly filled 4f shell has several states in r²SCAN, and a calculation can end in one that is up to 0.1 eV per atom above the lowest.", "r²SCAN can give a metal moments that are too large, or that the real one lacks, and can choose the wrong order."], "caution": "The crystal's structure or ground state is in some doubt; see the notes after the results.", "values": {"is_altermagnet": false, "largest_spin_moment_within_a_sphere_μB": 0.9}, "structure": {"cell": {"a": 4.146, "c": 11.201}, "sites": [["Ce", "2c", 0, 0, 0.1811], ["Al", "2d", "1/3", "2/3", 0.4169], ["Si", "2d", "1/3", "2/3", 0.0065], ["Si", "2d", "1/3", "2/3", 0.6451]], "relaxed_in": "r²SCAN", "starting_structure": "a calculated one from the Materials Project"}, "ground_state": {"method": "r²SCAN", "program": "dft", "energy_above_hull_meV_per_atom": 0, "magnetic_order": "antiferromagnetic", "kind_of_order_is_decided_in_this_method": false}, "notes_on_the_results": {"notes": ["It isn't an altermagnet, since an inversion takes one spin's atoms to the other's, which makes the two spins' bands the same at every k-point. None of the orders that were searched is one.", "The remaining notes are on the crystal's structure and ground state.", "The magnetic order is undecided, since the lowest states are too close to rank with confidence.", "A distortion to a lower symmetry strains the crystal by up to 0.3% and shifts atoms by up to 0.01 Å, which is averaged out in the structure that is given."]}}